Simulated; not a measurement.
{"formula": "Ge", "crystal": "Ge", "space_group": "Fd-3m", "property": "how much a point defect lowers the lattice thermal conductivity", "of": {"defect": "B on Ge's site", "site": "8a (0.125, 0.125, 0.125)", "charge": -1, "unpaired_electrons": 0, "guest's_distance_from_that_site_in_r²SCAN_Å": 0.01, "masses_amu": {"B": 10.8, "Ge": 72.6}, "1e20_per_cm3_as_percent_of_the_atoms": 0.23}, "series": ["Defects on Ge's site in Ge, at a charge of −1, as scatterers of heat", "B on Ge's site in Ge, at each charge, as a scatterer of heat", "B on Ge's site in different crystals, at a charge of −1, as a scatterer of heat"], "method": {"programs": "VASP 6.6.1 for the forces, phono3py 4.13 for three-phonon scattering and the Boltzmann equation, FourPhonon 1.3 for four-phonon scattering, and our own scripts for the sum over the three lowest branches, isotope scattering (by Tamura's formula), relaxations, force constants and T-matrix", "steps": ["The defect's spin and starting structure were taken from a separate search of ours in VASP, among several structures. By that search's energies in r²SCAN, set against HSE06's band edges, this is its stable charge for Fermi levels from 0.01 to 0.76 eV above the valence-band top, in a gap of 0.76 eV.", "It was relaxed in r²SCAN in supercells of 64 and 216 sites, and from r²SCAN's structure in HSE06 and in PBEsol in 64, each at that method's own lattice constants, in a uniform background charge. Since one k-point can distort a defect in the small supercell, r²SCAN relaxed it there with 4 symmetric ones, and the force that one alone then leaves was taken out of the other two methods' relaxations. Its distances and stretching constants are given for the large supercell in r²SCAN, and for the small one in the other two.", "In each of those, force constants were calculated for the guest and its first neighbours, and for any far-moved or spin-bearing atoms and their neighbours, by moves of ±0.02 Å, with symmetry used for equivalent atoms. In r²SCAN's small supercell that was done for the nearest 17 atoms, out to about the second neighbours, and every method takes the outer ones' part from there. HSE06 and PBEsol take the change from the small supercell to the large one from r²SCAN. Further out, to about 11 Å, the change in the force constants comes from the defect's strain and the pure crystal's third-order constants.", "Each phonon's rate of scattering is the T-matrix's, which holds to all orders for one defect in an endless crystal (after Mingo and others, 2010). It's averaged over the defect's orientations, multiplied by the concentration, and added to the phonon's other rates. A rate that is given for a frequency is a weighted mean over the phonons within about 12% of it, each scaled to it as the fourth power (or within about 20% and as the square, for the pure crystal's). So near a sharp resonance it can be far from the rate at that very frequency. Mass and bonds interfere, so their separate parts don't add up to the whole. A resonance here is a frequency at which one scattering channel's phase shift rises through an odd multiple of π/2, where that channel scatters as strongly as it can. It may be sharp or very broad, and is counted only if the shift goes on by at least 0.1π before it falls back. The shifts are found with the crystal's spectrum smoothed over about 0.2% of its highest frequency, so a resonance that needs a sharper feature of that spectrum, such as a flat band's edge, isn't counted. In 200 tests on coarser grids of frequencies and wavevectors, 96% gave the same result within 3%. In the others the lowest resonance moved by up to 60%, or was found on only one grid.", "The pure crystal was relaxed in each method, at 0 K and with no thermal expansion. HSE06's was relaxed in r²SCAN with the hybrid's change in the forces and stress added, as found in a supercell of 64 atoms.", "Its harmonic force constants come from moving each atom by ±0.02 Å, in r²SCAN in a supercell of 216 atoms. HSE06's and PBEsol's are those, plus the method's own difference from r²SCAN in 64 atoms. Each supercell has one k-point, away from Γ, and a cutoff of 420 eV. The host's Ge has its d shell in the PAW core.", "Its third- and fourth-order constants were fitted to the forces in small, randomly shaken supercells, in r²SCAN and in PBEsol. HSE06 has no fit of its own. It takes r²SCAN's, with the third order multiplied by 1.01, the ratio of the two methods' cubic forces in one shaken supercell.", "The conductivity is the lattice's alone, with three-phonon, four-phonon and natural isotope scattering, and is a mean over directions unless one is named. Relaxation times were summed over a mesh of 29,791 wavevectors, except in the three lowest branches, which our own script summed over 6,000 distinct ones that crowd towards Γ. There the three- and four-phonon rates are interpolated, with the three-phonon ones near Γ calculated on meshes two and four times as fine. For longer waves than were calculated, both are taken to fall as the square of the frequency. What the full solution of the Boltzmann equation adds to the relaxation times' result was taken from a mesh of 9,261 wavevectors, and the tunnelling between branches was added."], "known_error": "This method missed our pass mark against measurements at 300 K. For 11 impurities that give few free carriers, r²SCAN's added thermal resistivity is typically off by a factor of 1.6, either way, where the mark was 1.5. The worst three are off by 2.5 to 3, and the conductivity itself typically by 22%. Of 21 pairs of their samples that differ clearly, 15 are in the right order. A twelfth impurity gave no result. It's much worse for dopants that give free carriers. For five in Si, 3C-SiC and GaN, the measured added resistivity is typically four times r²SCAN's, and can be far more, probably because the carriers' own scattering is left out. So these values aren't those of a crystal with that many free carriers. The change in the force constants is cut off beyond the nearest atoms, in every method alike. Against r²SCAN's own forces for a frozen sound wave, on ten dopants, that put the bonds' part of the scattering off by about 10% in the middle of the acoustic band, and by a typical factor of 1.5 (2.7 at worst) at the lowest frequencies tested, either way. Against published calculations of 12 defects, r²SCAN's added resistivity is within 40% for nine. For three shallow dopants it's about two to four times smaller than theirs, which we haven't explained."}, "results": {"r²SCAN": {"mean_conductivity_at_300_K_without_free_carriers_W_per_m_K": {"pure": 57.9, "1e17 per cm³": 57.9, "1e18 per cm³": 57.7, "1e19 per cm³": 55.9, "1e20 per cm³": 45.3, "1e21 per cm³": 24.4}, "defects_per_cm3_that_lower_it_by": {"a tenth": 3.3e+19, "half": 6e+20}, "with_1e20_defects_per_cm3": {"fall_at_300_K_percent": 22, "added_thermal_resistivity_at_300_K_m_K_per_kW": 4.8, "conductivity_at_300_K_with_part_of_the_scattering_W_per_m_K": {"the change of mass alone": 49.3, "the change of the bonds alone": 50.3}, "other_conductivities_W_per_m_K": {"at 200 K": {"pure": 90.7, "with_defects": 66.6}, "at 400 K": {"pure": 42.4, "with_defects": 34.6}, "at 600 K": {"pure": 27.0, "with_defects": 23.4}, "with boundaries that limit free paths to 20 nm, at 300 K": {"pure": 8.64, "with_defects": 7.18}, "with boundaries that limit free paths to 100 nm, at 300 K": {"pure": 19.9, "with_defects": 14.8}, "with boundaries that limit free paths to 1000 nm, at 300 K": {"pure": 37.5, "with_defects": 27.3}}, "below_which_half_of_the_heat_is_carried_by_relaxation_times_at_300_K": {"frequency_THz": {"pure": 1.7}, "free_path_nm": {"pure": 270}}, "mean_scattering_rates_of_phonons_at_300_K_per_ns": {"0.5 THz": {"by_the_defects": 0.0099, "by_their_mass_alone": 0.0077, "by_their_bonds_alone": 0.0021, "in_the_pure_crystal": 0.72}, "1 THz": {"by_the_defects": 0.17, "by_their_mass_alone": 0.12, "by_their_bonds_alone": 0.043, "in_the_pure_crystal": 3.2}, "1.5 THz": {"by_the_defects": 1.2, "by_their_mass_alone": 0.7, "by_their_bonds_alone": 0.41, "in_the_pure_crystal": 8.7}, "2 THz": {"by_the_defects": 9.7, "by_their_mass_alone": 4.1, "by_their_bonds_alone": 5.8, "in_the_pure_crystal": 21}, "3 THz": {"by_the_defects": 60, "by_their_mass_alone": 27, "by_their_bonds_alone": 39, "in_the_pure_crystal": 58}, "4 THz": {"by_the_defects": 81, "by_their_mass_alone": 40, "in_the_pure_crystal": 55}}}, "lowest_resonance": {"frequency_THz": 3.8}, "the_guest's_neighbours": [{"to": "4 Ge", "distance_Å": 2.16, "stretching_constant_eV_per_Å2": 5.7}], "Ge's_neighbours_in_the_pure_crystal": [{"to": "4 Ge", "distance_Å": 2.46, "stretching_constant_eV_per_Å2": 6.8}], "principal_stiffnesses_against_moving_that_atom_alone_eV_per_Å2": {"B": [11.1, 11.1, 11.1], "Ge in the pure crystal": [11.7, 11.7, 11.7]}}, "HSE06": {"mean_conductivity_at_300_K_without_free_carriers_W_per_m_K": {"pure": 63.6, "1e17 per cm³": 63.6, "1e18 per cm³": 63.4, "1e19 per cm³": 61.3, "1e20 per cm³": 49.6, "1e21 per cm³": 26.5}, "defects_per_cm3_that_lower_it_by": {"a tenth": 3.3e+19, "half": 5.9e+20}, "with_1e20_defects_per_cm3": {"fall_at_300_K_percent": 22, "added_thermal_resistivity_at_300_K_m_K_per_kW": 4.4, "conductivity_at_300_K_with_part_of_the_scattering_W_per_m_K": {"the change of mass alone": 54.1, "the change of the bonds alone": 55.1}, "other_conductivities_W_per_m_K": {"at 200 K": {"pure": 99.6, "with_defects": 73.0}, "at 400 K": {"pure": 46.5, "with_defects": 37.9}, "at 600 K": {"pure": 29.7, "with_defects": 25.6}, "with boundaries that limit free paths to 20 nm, at 300 K": {"pure": 8.86, "with_defects": 7.34}, "with boundaries that limit free paths to 100 nm, at 300 K": {"pure": 20.7, "with_defects": 15.2}, "with boundaries that limit free paths to 1000 nm, at 300 K": {"pure": 39.8, "with_defects": 28.7}}, "below_which_half_of_the_heat_is_carried_by_relaxation_times_at_300_K": {"frequency_THz": {"pure": 1.7}, "free_path_nm": {"pure": 320}}, "mean_scattering_rates_of_phonons_at_300_K_per_ns": {"0.5 THz": {"by_the_defects": 0.0097, "by_their_mass_alone": 0.0074, "by_their_bonds_alone": 0.0023, "in_the_pure_crystal": 0.64}, "1 THz": {"by_the_defects": 0.17, "by_their_mass_alone": 0.12, "by_their_bonds_alone": 0.044, "in_the_pure_crystal": 2.8}, "1.5 THz": {"by_the_defects": 1.1, "by_their_mass_alone": 0.66, "by_their_bonds_alone": 0.39, "in_the_pure_crystal": 8.0}, "2 THz": {"by_the_defects": 8.9, "by_their_mass_alone": 3.8, "by_their_bonds_alone": 5.3, "in_the_pure_crystal": 18}, "3 THz": {"by_the_defects": 61, "by_their_mass_alone": 27, "in_the_pure_crystal": 58}, "4 THz": {"by_the_defects": 92, "in_the_pure_crystal": 53}}}, "lowest_resonance": {"frequency_THz": 3.9}, "the_guest's_neighbours": [{"to": "4 Ge", "distance_Å": 2.16, "stretching_constant_eV_per_Å2": 5.7}], "Ge's_neighbours_in_the_pure_crystal": [{"to": "4 Ge", "distance_Å": 2.46, "stretching_constant_eV_per_Å2": 7.2}], "principal_stiffnesses_against_moving_that_atom_alone_eV_per_Å2": {"B": [11.6, 11.6, 11.6], "Ge in the pure crystal": [12.1, 12.1, 12.1]}}, "PBEsol": {"mean_conductivity_at_300_K_without_free_carriers_W_per_m_K": {"pure": 48.4, "1e17 per cm³": 48.4, "1e18 per cm³": 48.3, "1e19 per cm³": 46.9, "1e20 per cm³": 38.8, "1e21 per cm³": 21.5}, "defects_per_cm3_that_lower_it_by": {"a tenth": 3.8e+19, "half": 7e+20}, "with_1e20_defects_per_cm3": {"fall_at_300_K_percent": 20, "added_thermal_resistivity_at_300_K_m_K_per_kW": 5.1, "conductivity_at_300_K_with_part_of_the_scattering_W_per_m_K": {"the change of mass alone": 42.4, "the change of the bonds alone": 42.5}, "other_conductivities_W_per_m_K": {"at 200 K": {"pure": 77.1, "with_defects": 57.9}, "at 400 K": {"pure": 35.0, "with_defects": 29.3}, "at 600 K": {"pure": 21.8, "with_defects": 19.2}, "with boundaries that limit free paths to 20 nm, at 300 K": {"pure": 7.3, "with_defects": 6.12}, "with boundaries that limit free paths to 100 nm, at 300 K": {"pure": 16.0, "with_defects": 12.2}, "with boundaries that limit free paths to 1000 nm, at 300 K": {"pure": 30.3, "with_defects": 22.6}}, "below_which_half_of_the_heat_is_carried_by_relaxation_times_at_300_K": {"frequency_THz": {"pure": 1.4}, "free_path_nm": {"pure": 370}}, "mean_scattering_rates_of_phonons_at_300_K_per_ns": {"0.5 THz": {"by_the_defects": 0.013, "by_their_mass_alone": 0.0098, "by_their_bonds_alone": 0.0031, "in_the_pure_crystal": 0.77}, "1 THz": {"by_the_defects": 0.25, "by_their_mass_alone": 0.16, "by_their_bonds_alone": 0.07, "in_the_pure_crystal": 3.5}, "1.5 THz": {"by_the_defects": 2.3, "by_their_mass_alone": 1.1, "by_their_bonds_alone": 1.0, "in_the_pure_crystal": 12}, "2 THz": {"by_the_defects": 17, "by_their_mass_alone": 6.1, "by_their_bonds_alone": 13, "in_the_pure_crystal": 34}, "3 THz": {"by_the_defects": 60, "by_their_mass_alone": 32, "by_their_bonds_alone": 47, "in_the_pure_crystal": 80}, "4 THz": {"by_the_defects": 20, "by_their_mass_alone": 8.5, "by_their_bonds_alone": 1.3, "in_the_pure_crystal": 99}}}, "lowest_resonance": {"frequency_THz": 3.5}, "the_guest's_neighbours": [{"to": "4 Ge", "distance_Å": 2.16, "stretching_constant_eV_per_Å2": 5.6}], "Ge's_neighbours_in_the_pure_crystal": [{"to": "4 Ge", "distance_Å": 2.47, "stretching_constant_eV_per_Å2": 6.6}], "principal_stiffnesses_against_moving_that_atom_alone_eV_per_Å2": {"B": [10.9, 10.9, 10.9], "Ge in the pure crystal": [10.9, 10.9, 10.9]}}}, "structure": {"host": {"cell_in_Å": {"r²SCAN": {"a": 5.68}, "HSE06": {"a": 5.675}, "PBEsol": {"a": 5.701}}, "sites_in_r²SCAN": [["Ge", "8a", 0.125, 0.125, 0.125]], "origin_choice": 2, "starting_structure": "a measured one from the Crystallography Open Database"}, "the_guest's_place_in_r²SCAN_as_fractions_of_the_cell": [0.126, 0.124, 0.124], "nearby_atoms_in_r²SCAN_in_Å_from_the_guest_with_x_along_a_and_y_in_the_plane_of_a_and_b": [["B", 0.0, 0.0, 0.0], ["Ge", 1.24, -1.24, 1.25], ["Ge", 1.24, 1.25, -1.24], ["Ge", -1.25, -1.24, -1.24], ["Ge", -1.25, 1.25, 1.25], ["Ge", -0.02, -2.77, -2.77], ["Ge", 2.77, 0.02, -2.77], ["Ge", 2.77, -2.77, 0.02], ["Ge", -0.02, 2.78, 2.78], ["Ge", -2.78, -2.77, -0.01], ["Ge", -2.78, 0.02, 2.78], ["Ge", 2.77, 2.78, -0.01], ["Ge", 0.01, 2.78, -2.77], ["Ge", -2.78, -0.01, -2.77], ["Ge", -2.78, 2.78, 0.02], ["Ge", 0.01, -2.77, 2.78], ["Ge", 2.77, -0.01, 2.78]]}, "notes": {"on all the methods": ["These values are for this defect alone, spread at random, with no clusters or precipitates. The higher concentrations may be far more than the crystal can dissolve.", "A charged defect comes with free carriers or with other defects that balance its charge, and their own scattering is left out, as is any heat that carriers conduct. For a shallow dopant, the free carriers can scatter more than the dopant does.", "Spin–orbit coupling is left out.", "In r²SCAN, the added resistivity at 1e20 per cm³ changes by 1.8% without the finest mesh of wavevectors, by relaxation times, and by 0.51% if the second neighbours' own force constants come from the strain alone.", "In the small supercell, one k-point leaves a force of up to 0.10 eV/Å in r²SCAN on the structure that was relaxed with several. So the defect feels its periodic images strongly there, and the other methods' differences from r²SCAN are less sure.", "The pure crystal's band gap closes, or nearly so, at Γ in PBEsol. The supercells' k-points avoid Γ, and have a gap.", "The pure crystal's own force constants and scattering rates were calculated once beforehand, in 178 core-hours, which the runs below leave out.", "VASP prints its BRMIX warning once in a charged cell's first, rough run, since that starts from neutral atoms' density. That one is harmless."]}, "run_times": ["r²SCAN relaxation in VASP, 2 runs (64 to 216 atoms): 361 to 807 s each on 32 vCPUs (AMD EPYC, Intel Xeon).", "r²SCAN relaxation in VASP (64 atoms): 81 s on 16 vCPUs (Intel Xeon).", "r²SCAN force constants in VASP (64 atoms): 636 s on 16 vCPUs (AMD EPYC).", "the change in the force constants, and the supercell's stability, 4 runs: 2 s each on 4 vCPUs (AMD EPYC).", "r²SCAN force constants in VASP, 2 runs (216 atoms): 832 to 984 s each on 32 vCPUs (Intel Xeon).", "the T-matrix, and the Boltzmann equation in phono3py, 3 runs: 287 to 452 s each on 16 vCPUs (AMD EPYC, Intel Xeon).", "the scattering's phase shifts, for any resonances, 3 runs: 71 to 80 s each on 16 vCPUs (Intel Xeon).", "HSE06 relaxation in VASP (64 atoms): 351 s on 16 vCPUs (AMD EPYC).", "HSE06 force constants in VASP (64 atoms): 1,143 s on 16 vCPUs (AMD EPYC).", "PBEsol relaxation in VASP (64 atoms): 128 s on 16 vCPUs (AMD EPYC).", "PBEsol force constants in VASP (64 atoms): 152 s on 16 vCPUs (AMD EPYC)."]}